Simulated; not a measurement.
{"material": "SrSnO₃/BiAl₀.₂₅Sc₀.₇₅O₃ on PrScO₃(001)", "family": "junctions of perovskite oxides", "design": {"substrate": "PrScO3", "face": "001", "first": "SrSnO3", "second": "BiAl0.25Sc0.75O3"}, "junction": "SrSnO₃/BiAl₀.₂₅Sc₀.₇₅O₃ on PrScO₃(001)", "structure": "perovskite", "substrate": "PrScO₃", "face": "(001)", "method": {"program": "dft", "version": "0.2.0 for most permittivities and relaxations of superlattices", "settings": "PAW at 520 eV. Each layer is relaxed in r²SCAN as a strained bulk crystal. Its band edges are those of a dielectric-dependent hybrid, which is PBE0 with its share of exact exchange set once to the inverse of the layer's electronic permittivity in r²SCAN. r²SCAN adds the shifts from a finer k-mesh and from spin–orbit coupling. The potentials at the atoms of an r²SCAN superlattice line up the two layers, whose middles are held while the interfaces relax, and the barriers are the mean of its two interfaces'."}, "check_against_measurements": {"summary": "The barrier for holes was compared with five measured junctions (Schafranek et al., 2011; Treske et al., 2015; Baniecki et al., 2017; Kim et al., 2019; Hoffmann et al., 2026), which are too few for a verdict. Two of the five are photoemission values that their authors think 0.3 and 0.4 eV too small, and two more junctions were left out since laboratories disagree. Its mean error was 0.58 eV in a value, more than the measured values' mean size of 0.34 eV, and 0.43 eV in a change between two junctions, which beats predicting no change (0.73 eV) only through one of the five. Two barriers calculated as 1.1 eV were measured as 0.16 and 0.30 eV, and one calculated as −0.54 eV as 0.15 eV. HSE06, which hadn't been chosen beforehand, did better on the same five, with 0.37 eV in a value and 0.16 eV in a change. The barrier for electrons did worse than predicting no change, with a mean error of 1.2 eV on six junctions, whose values were derived from valence offsets and gaps, or from tunnelling fits that their authors call underestimates (Kim et al., 2017 and 2019; Cho et al., 2021). Alloys and the gaps are unchecked.", "properties": {"barrier for holes": {"bar": "missed, with too few cases, an error in a change of 0.43 eV, against a bar of 0.35 and 0.73 for predicting no change, and an error in a value of 0.58 eV, against a bar of 0.17", "least_change_taken_as_resolved": "0.75 eV"}}, "failed": {"barrier for electrons": "an error in a change of 0.83 eV, against a bar of 0.13 and 0.27 for predicting no change"}}, "warnings": "An alloy is one small ordered cell, the interfaces are undoped, and the atoms don't vibrate. Whether a layer could be grown, or would relax its strain, separate or take another structure, is untested. Each bulk layer keeps a centre of inversion, so a ferroelectric is calculated unpolarised. The superlattice's free planes can polarise. In five junctions with a titanate, barring their moves in the plane changed the r²SCAN line-up by up to 0.05 eV. Relaxed in the DFT code's r²SCAN, eleven alloys' lattice constants lay from 0.1% below to 0.8% above the interpolated ones, so an alloy's strains can be out by that much. Two B cations in equal amounts are in rock-salt order, whose gap may be far from a random alloy's. The layers share an AO plane at one interface and a BO₂ plane at the other, and the barriers are the mean of the two. Those planes leave no charge even where the cations' valences differ, so any electron gas is left out.", "definitions": "The barrier for electrons is the second layer's conduction edge less the first's, and that for holes is the first's valence edge less the second's. Of the four methods, the last is the result, and the only one that the check against measurements speaks of. The substrate only sets the lattice in the plane. Strain is positive under tension, against a lattice that in an alloy is interpolated linearly between calculated ones.", "barriers_from_the_first_layer_into_the_second_eV": {"r²SCAN": {"electrons": 1.021, "holes": -0.668}, "HSE06": {"electrons": 1.067, "holes": -1.011}, "dielectric-dependent hybrid": {"electrons": 0.845, "holes": -1.441}, "that hybrid with spin–orbit coupling": {"electrons": 0.279, "holes": -1.41}}, "calculated_alignment": "staggered (type II)", "layers": [{"material": "SrSnO₃", "is_an_ordered_model_of_an_alloy": false, "strains_along_the_cell_vectors_in_the_plane_percent": [-0.26, -0.26], "principal_strains_in_the_plane_percent": [-0.26, -0.26], "strain_along_the_growth_percent": 0.15, "mean_bonds_A": {"Sn–O": 2.058}, "mean_B_O_B_angles_degrees": {"in the plane": 158.0, "across the plane": 158.5}, "electronic_permittivity_r2scan": 3.97, "share_of_exact_exchange": 0.252, "orbitals_of_the_edges_r2scan": {"valence": {"O 2p": 0.992, "Sr 4p": 0.006}, "conduction": {"O 2s": 0.238, "O 2p": 0.206, "Sn 5s": 0.457, "Sr 4s": 0.008, "Sr 5s": 0.092}}, "gap_eV": {"r²SCAN": 2.667, "HSE06": 3.582, "dielectric-dependent hybrid": 4.326, "that hybrid with spin–orbit coupling": 4.331}, "structure_before_relaxing_A": {"symbols": ["O", "O", "O", "O", "O", "O", "O", "O", "O", "O", "O", "O", "Sn", "Sn", "Sn", "Sn", "Sr", "Sr", "Sr", "Sr"], "cell": [[5.708, 0.0, 0.0], [0.0, 5.708, 0.0], [0.0, 0.0, 8.106755]], "positions": [[1.2843, 1.5697, -0.202657], [4.1383, 1.2843, 0.202657], [1.5697, 4.4237, -0.202657], [4.4237, 4.1383, 0.202657], [0.285416, 0.0, 2.026689], [2.568584, 2.854, 2.026689], [1.2843, 1.5697, 4.256035], [4.1383, 1.2843, 3.85072], [1.5697, 4.4237, 4.256035], [4.4237, 4.1383, 3.85072], [-0.285416, 0.0, 6.080067], [3.139416, 2.854, 6.080067], [0.0, 0.0, 0.0], [2.854, 2.854, 0.0], [0.0, 0.0, 4.053378], [2.854, 2.854, 4.053378], [2.854, 0.0, 2.026689], [0.0, 2.854, 2.026689], [2.854, 0.0, 6.080067], [0.0, 2.854, 6.080067]]}, "structure_after_relaxing_A": {"symbols": ["O", "O", "O", "O", "O", "O", "O", "O", "O", "O", "O", "O", "Sn", "Sn", "Sn", "Sn", "Sr", "Sr", "Sr", "Sr"], "cell": [[5.708, 0.0, 0.0], [0.0, 5.708, 0.0], [0.0, 0.0, 8.106422]], "positions": [[1.233996, 1.618288, 7.82329], [4.087996, 1.235712, 0.283132], [1.620004, 4.472288, 7.82329], [4.474004, 4.089712, 0.283132], [0.377557, 0.073893, 2.026605], [2.476443, 2.927893, 2.026605], [1.233996, 1.618288, 4.336343], [4.087996, 1.235712, 3.770079], [1.620004, 4.472288, 4.336343], [4.474004, 4.089712, 3.770079], [5.330443, -0.073893, 6.079816], [3.231557, 2.780107, 6.079816], [0.0, 0.0, -0.0], [2.854, 2.854, -0.0], [0.0, 0.0, 4.053211], [2.854, 2.854, 4.053211], [2.884864, -0.151846, 2.026605], [-0.030864, 2.702154, 2.026605], [2.823136, 0.151846, 6.079816], [0.030864, 3.005846, 6.079816]]}}, {"material": "BiAl₀.₂₅Sc₀.₇₅O₃", "is_an_ordered_model_of_an_alloy": true, "strains_along_the_cell_vectors_in_the_plane_percent": [1.75, 1.75], "principal_strains_in_the_plane_percent": [1.75, 1.75], "strain_along_the_growth_percent": -1.36, "mean_bonds_A": {"Al–O": 1.981, "Sc–O": 2.124}, "mean_B_O_B_angles_degrees": {"in the plane": 146.9, "across the plane": 144.9}, "electronic_permittivity_r2scan": 6.13, "share_of_exact_exchange": 0.163, "orbitals_of_the_edges_r2scan": {"valence": {"O 2p": 0.82, "Sc 4s": 0.005, "Sc 3d": 0.013, "Bi 6s": 0.145, "Bi 6p": 0.01}, "conduction": {"O 2s": 0.136, "O 2p": 0.152, "Sc 4s": 0.011, "Sc 3d": 0.126, "Bi 6p": 0.57}}, "gap_eV": {"r²SCAN": 3.02, "HSE06": 3.638, "dielectric-dependent hybrid": 3.73, "that hybrid with spin–orbit coupling": 3.201}, "structure_before_relaxing_A": {"symbols": ["O", "O", "O", "O", "O", "O", "O", "O", "O", "O", "O", "O", "Al", "Sc", "Sc", "Sc", "Bi", "Bi", "Bi", "Bi"], "cell": [[5.708, 0.0, 0.0], [0.0, 5.708, 0.0], [0.0, 0.0, 7.851986]], "positions": [[1.2843, 1.5697, -0.196293], [4.1383, 1.2843, 0.196293], [1.5697, 4.4237, -0.196293], [4.4237, 4.1383, 0.196293], [0.285409, 0.0, 1.962997], [2.568591, 2.854, 1.962997], [1.2843, 1.5697, 4.122286], [4.1383, 1.2843, 3.7297], [1.5697, 4.4237, 4.122286], [4.4237, 4.1383, 3.7297], [-0.285409, 0.0, 5.88899], [3.139409, 2.854, 5.88899], [0.0, 0.0, 0.0], [2.854, 2.854, 0.0], [0.0, 0.0, 3.925993], [2.854, 2.854, 3.925993], [2.854, 0.0, 1.962997], [0.0, 2.854, 1.962997], [2.854, 0.0, 5.88899], [0.0, 2.854, 5.88899]]}, "structure_after_relaxing_A": {"symbols": ["O", "O", "O", "O", "O", "O", "O", "O", "O", "O", "O", "O", "Al", "Sc", "Sc", "Sc", "Bi", "Bi", "Bi", "Bi"], "cell": [[5.708, 0.0, 0.0], [0.0, 5.708, 0.0], [-0.029586, -0.031884, 7.825735]], "positions": [[1.016422, 1.619183, 7.45938], [4.068401, 1.107363, 0.419577], [1.610013, 4.568753, 7.406158], [4.661992, 4.056933, 0.366355], [0.565457, 0.150879, 1.840896], [2.222801, 3.002771, 1.93927], [1.073031, 1.730789, 4.334199], [3.900949, 1.056839, 3.518046], [1.777465, 4.619277, 4.307688], [4.605382, 3.945327, 3.491535], [5.112956, -0.182763, 5.984839], [3.455613, 2.673345, 5.886465], [0.0, 0.0, 0.0], [2.854, 2.854, 0.0], [-0.014793, -0.015942, 3.912867], [2.839207, 2.838058, 3.912867], [2.889479, -0.19997, 1.937174], [-0.031687, 2.616584, 1.889573], [2.788935, 0.168086, 5.888561], [0.002101, 3.059532, 5.936162]]}}], "superlattice": {"thicknesses_A": {"BiAl₀.₂₅Sc₀.₇₅O₃": 21.5, "SrSnO₃": 26.3}, "atoms_held": [1, 3, 6, 8, 11, 14, 17, 20, 23, 26, 29, 31, 34, 36, 39, 42, 45, 48, 51, 53, 56, 59, 63, 66, 70, 73, 76, 79, 82, 85, 89, 92, 95, 98, 102, 105, 108, 111, 115, 118], "structure_before_relaxing_A": {"symbols": ["O", "O", "O", "O", "O", "O", "O", "O", "O", "O", "O", "O", "O", "O", "O", "O", "O", "O", "O", "O", "O", "O", "O", "O", "O", "O", "O", "O", "O", "O", "O", "O", "O", "Al", "Al", "Al", "Sc", "Sc", "Sc", "Sc", "Sc", "Sc", "Sc", "Sc", "Bi", "Bi", "Bi", "Bi", "Bi", "Bi", "Bi", "Bi", "Bi", "Bi", "Bi", "O", "O", "O", "O", "O", "O", "O", "O", "O", "O", "O", "O", "O", "O", "O", "O", "O", "O", "O", "O", "O", "O", "O", "O", "O", "O", "O", "O", "O", "O", "O", "O", "O", "O", "O", "O", "O", "O", "O", "Sn", "Sn", "Sn", "Sn", "Sn", "Sn", "Sn", "Sn", "Sn", "Sn", "Sn", "Sn", "Sn", "Sr", "Sr", "Sr", "Sr", "Sr", "Sr", "Sr", "Sr", "Sr", "Sr", "Sr", "Sr", "Sr"], "cell": [[5.708, 0.0, 0.0], [0.0, 5.708, 0.0], [-0.081362, -0.087681, 47.866643]], "positions": [[0.964647, 1.563386, 47.500288], [1.016422, 1.619183, 7.45938], [0.986836, 1.587299, 15.285115], [4.038815, 1.075479, 8.245312], [4.009229, 1.043595, 16.071047], [1.558238, 4.512956, 47.447066], [1.610013, 4.568753, 7.406158], [1.580427, 4.536869, 15.231893], [4.632406, 4.025049, 8.19209], [4.60282, 3.993165, 16.017825], [0.565457, 0.150879, 1.840896], [0.535871, 0.118995, 9.666631], [0.506285, 0.087111, 17.492366], [2.222801, 3.002771, 1.93927], [2.193215, 2.970887, 9.765005], [2.163629, 2.939003, 17.59074], [1.073031, 1.730789, 4.334199], [1.043445, 1.698905, 12.159934], [1.013859, 1.667021, 19.985669], [3.900949, 1.056839, 3.518046], [3.871363, 1.024955, 11.343781], [3.841777, 0.993071, 19.169516], [1.777465, 4.619277, 4.307688], [1.747879, 4.587393, 12.133423], [1.718293, 4.555509, 19.959158], [4.605382, 3.945327, 3.491535], [4.575796, 3.913443, 11.31727], [4.54621, 3.881559, 19.143005], [5.112956, 5.525237, 5.984839], [5.08337, 5.493353, 13.810574], [3.455613, 2.673345, 5.886465], [3.426027, 2.641461, 13.7122], [3.396441, 2.609577, 21.537935], [0.0, 0.0, 0.0], [5.678414, 5.676116, 7.825735], [5.648828, 5.644232, 15.65147], [2.824414, 2.822116, 7.825735], [2.794828, 2.790232, 15.65147], [5.693207, 5.692058, 3.912867], [5.663621, 5.660174, 11.738602], [5.634035, 5.62829, 19.564337], [2.839207, 2.838058, 3.912867], [2.809621, 2.806174, 11.738602], [2.780035, 2.77429, 19.564337], [2.889479, 5.50803, 1.937174], [2.859893, 5.476146, 9.762909], [2.830307, 5.444262, 17.588644], [5.676313, 2.616584, 1.889573], [5.646727, 2.5847, 9.715308], [5.617141, 2.552816, 17.541043], [2.788935, 0.168086, 5.888561], [2.759349, 0.136202, 13.714296], [0.002101, 3.059532, 5.936162], [5.680515, 3.027648, 13.761897], [5.650929, 2.995764, 21.587632], [1.152634, 1.530607, 23.264245], [1.152634, 1.530607, 31.370667], [1.152634, 1.530607, 39.477089], [4.006634, 1.148031, 23.830509], [4.006634, 1.148031, 31.936931], [4.006634, 1.148031, 40.043353], [4.087996, 1.235712, 0.283132], [1.538643, 4.384607, 23.264245], [1.538642, 4.384607, 31.370667], [1.538642, 4.384607, 39.477089], [4.392642, 4.002031, 23.830509], [4.392642, 4.002031, 31.936931], [4.392642, 4.002031, 40.043353], [4.474004, 4.089712, 0.283132], [0.296196, -0.013788, 25.573982], [0.296196, -0.013788, 33.680404], [0.296196, -0.013788, 41.786826], [2.395082, 2.840212, 25.573982], [2.395082, 2.840212, 33.680404], [2.395082, 2.840212, 41.786826], [1.152634, 1.530607, 27.88372], [1.152634, 1.530607, 35.990142], [1.152634, 1.530607, 44.096564], [4.006634, 1.148031, 27.317456], [4.006634, 1.148031, 35.423878], [4.006634, 1.148031, 43.5303], [1.538643, 4.384607, 27.88372], [1.538643, 4.384607, 35.990142], [1.538642, 4.384607, 44.096564], [4.392642, 4.002031, 27.317456], [4.392642, 4.002031, 35.423878], [4.392642, 4.002031, 43.5303], [5.249082, 5.546426, 21.520771], [5.249082, 5.546426, 29.627193], [5.249082, 5.546426, 37.733615], [5.249082, 5.546426, 45.840037], [3.150195, 2.692426, 29.627193], [3.150195, 2.692426, 37.733615], [3.150195, 2.692426, 45.840037], [5.626639, 5.620319, 23.547377], [5.626638, 5.620319, 31.653799], [5.626638, 5.620319, 39.760221], [2.772638, 2.766319, 23.547377], [2.772638, 2.766319, 31.653799], [2.772638, 2.766319, 39.760221], [2.854, 2.854, 0.0], [5.626639, 5.620319, 27.600588], [5.626638, 5.620319, 35.70701], [5.626639, 5.620319, 43.813432], [2.772638, 2.766319, 27.600588], [2.772638, 2.766319, 35.70701], [2.772638, 2.766319, 43.813432], [2.803502, 5.468473, 25.573982], [2.803502, 5.468473, 33.680404], [2.803502, 5.468473, 41.786826], [5.595775, 2.614473, 25.573982], [5.595774, 2.614473, 33.680404], [5.595775, 2.614473, 41.786826], [2.741774, 0.064165, 21.520771], [2.741774, 0.064165, 29.627193], [2.741774, 0.064165, 37.733615], [2.741774, 0.064165, 45.840037], [5.657503, 2.918165, 29.627193], [-0.050497, 2.918165, 37.733615], [-0.050497, 2.918165, 45.840037]]}, "structure_after_relaxing_A": {"symbols": ["O", "O", "O", "O", "O", "O", "O", "O", "O", "O", "O", "O", "O", "O", "O", "O", "O", "O", "O", "O", "O", "O", "O", "O", "O", "O", "O", "O", "O", "O", "O", "O", "O", "Al", "Al", "Al", "Sc", "Sc", "Sc", "Sc", "Sc", "Sc", "Sc", "Sc", "Bi", "Bi", "Bi", "Bi", "Bi", "Bi", "Bi", "Bi", "Bi", "Bi", "Bi", "O", "O", "O", "O", "O", "O", "O", "O", "O", "O", "O", "O", "O", "O", "O", "O", "O", "O", "O", "O", "O", "O", "O", "O", "O", "O", "O", "O", "O", "O", "O", "O", "O", "O", "O", "O", "O", "O", "O", "Sn", "Sn", "Sn", "Sn", "Sn", "Sn", "Sn", "Sn", "Sn", "Sn", "Sn", "Sn", "Sn", "Sr", "Sr", "Sr", "Sr", "Sr", "Sr", "Sr", "Sr", "Sr", "Sr", "Sr", "Sr", "Sr"], "cell": [[5.708, 0.0, 0.0], [0.0, 5.708, 0.0], [-0.081362, -0.087681, 47.866643]], "positions": [[0.987456, 1.524537, 47.644897], [1.016422, 1.619183, 7.45938], [0.93692, 1.609499, 15.29737], [4.038815, 1.075479, 8.245312], [3.971599, 1.038709, 16.04649], [1.386259, 4.38455, 47.493621], [1.610013, 4.568753, 7.406158], [1.549965, 4.54113, 15.236466], [4.632406, 4.025049, 8.19209], [4.538955, 4.049545, 16.028807], [0.044181, 0.177414, 1.780483], [0.535871, 0.118995, 9.666631], [0.468351, 0.139002, 17.460542], [2.285847, 2.899736, 1.891011], [2.193215, 2.970887, 9.765005], [2.207524, 2.81315, 17.580493], [1.039007, 1.751877, 4.240407], [1.043445, 1.698905, 12.159934], [0.963909, 1.658129, 19.849843], [3.926649, 1.10419, 3.646349], [3.871363, 1.024955, 11.343781], [3.834184, 0.948669, 19.152734], [1.690589, 4.569204, 4.383357], [1.747879, 4.587393, 12.133423], [1.571792, 4.407824, 19.921974], [4.438833, 4.100074, 3.417833], [4.575796, 3.913443, 11.31727], [4.5828, 3.781995, 19.351291], [5.114325, 5.525242, 6.000015], [5.08337, 5.493353, 13.810574], [3.442827, 2.696174, 5.883211], [3.426027, 2.641461, 13.7122], [3.309401, 2.640122, 21.589212], [0.063017, -0.055454, -0.165468], [5.678414, 5.676116, 7.825735], [5.623667, 5.632726, 15.627671], [2.824414, 2.822116, 7.825735], [2.830551, 2.846262, 15.654553], [5.720903, 5.690955, 3.97019], [5.663621, 5.660174, 11.738602], [5.655609, 5.601498, 19.541523], [2.835982, 2.860996, 3.895751], [2.809621, 2.806174, 11.738602], [2.755218, 2.767185, 19.582174], [3.393561, 5.505353, 1.9169], [2.859893, 5.476146, 9.762909], [2.861599, 5.519117, 17.543579], [5.785458, 2.438316, 1.718563], [5.646727, 2.5847, 9.715308], [5.722267, 2.447774, 17.571684], [2.829682, 0.162375, 5.857269], [2.759349, 0.136202, 13.714296], [0.033495, 3.048509, 5.944418], [5.680515, 3.027648, 13.761897], [5.619016, 3.084329, 21.360607], [1.172255, 1.509189, 23.217438], [1.152634, 1.530607, 31.370667], [1.142184, 1.533663, 39.48649], [4.017047, 1.134598, 23.91842], [4.006634, 1.148031, 31.936931], [3.993977, 1.150084, 40.046002], [4.055839, 1.304976, 0.21617], [1.543985, 4.358127, 23.277142], [1.538642, 4.384607, 31.370667], [1.531681, 4.389957, 39.479958], [4.371481, 4.020662, 23.939882], [4.392642, 4.002031, 31.936931], [4.382494, 4.00321, 40.044422], [4.40452, 4.213713, 0.201667], [0.337383, -0.005605, 25.59897], [0.296196, -0.013788, 33.680404], [0.264958, -0.016933, 41.80139], [2.373784, 2.816531, 25.601443], [2.395082, 2.840212, 33.680404], [2.38185, 2.847741, 41.779141], [1.169302, 1.51312, 27.920755], [1.152634, 1.530607, 35.990142], [1.116605, 1.55071, 44.079987], [4.024917, 1.14843, 27.336982], [4.006634, 1.148031, 35.423878], [3.975519, 1.147954, 43.54741], [1.539604, 4.369369, 27.906922], [1.538643, 4.384607, 35.990142], [1.524195, 4.398479, 44.090768], [4.393087, 4.00167, 27.328236], [4.392642, 4.002031, 35.423878], [4.37278, 4.001097, 43.570233], [5.210621, 5.418233, 21.582395], [5.246769, 5.538014, 29.636056], [5.249082, 5.546426, 37.733615], [5.259506, 5.592738, 45.889048], [3.160659, 2.69035, 29.637139], [3.150195, 2.692426, 37.733615], [3.08765, 2.680562, 45.815725], [5.627374, 5.614863, 23.589394], [5.626638, 5.620319, 31.653799], [5.615873, 5.62217, 39.766834], [2.793851, 2.749234, 23.588647], [2.772638, 2.766319, 31.653799], [2.764049, 2.769837, 39.75467], [2.764698, 2.900484, -0.081888], [5.638001, 5.613758, 27.617317], [5.626638, 5.620319, 35.70701], [5.604299, 5.628984, 43.848359], [2.777101, 2.755491, 27.617707], [2.772638, 2.766319, 35.70701], [2.737489, 2.769338, 43.793322], [2.820875, 5.446974, 25.618742], [2.803502, 5.468473, 33.680404], [2.780628, 5.477003, 41.787857], [5.597648, 2.604314, 25.595699], [5.595774, 2.614473, 33.680404], [5.575491, 2.617962, 41.793235], [2.736358, 0.083048, 21.589579], [2.747008, 0.060039, 29.637482], [2.741774, 0.064165, 37.733615], [2.757679, 0.040882, 45.848263], [5.659453, 2.915298, 29.634236], [-0.050497, 2.918165, 37.733615], [-0.109997, 2.916597, 45.810317]]}}, "run_times": ["r²SCAN relaxation of a strained layer in the DFT code, 4 runs (20 atoms): 38 to 132 s each on 16 vCPUs (AMD EPYC, Intel Xeon).", "r²SCAN bands and permittivity of a strained layer in the DFT code, 2 runs (20 atoms): 55 to 95 s each on 16 vCPUs (AMD EPYC).", "r²SCAN, HSE06, dielectric-dependent hybrid and spin–orbit levels of a strained layer in the DFT code, 2 runs (20 atoms): 312 to 396 s each on 16 vCPUs (Intel Xeon).", "r²SCAN relaxation of the superlattice (120 atoms): 237 s on 16 vCPUs (AMD EPYC)."]}